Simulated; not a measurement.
{"formula": "Rb2NaCaF6", "space_group": "Fm-3m", "property": "band gap", "method": {"name": "HSE06, without phonons or spin–orbit coupling", "program": "The DFT code, with its own PAW data", "known_error": "We have no test on such magnets, and in our tests on 44 magnetic insulators of 3d metals HSE06 missed the measured gap by 0.7 eV on average."}, "notes": ["The remaining notes are on the crystal's structure and ground state.", "r²SCAN can give a metal moments that are too large, or that the real one lacks, and can choose the wrong order."], "caution": "The crystal's structure or ground state is in some doubt; see the notes after the results.", "structure": {"cell": {"a": 8.851}, "sites": [["Rb", "8c", 0.25, 0.25, 0.25], ["Na", "4a", 0, 0, 0], ["Ca", "4b", 0.5, 0.5, 0.5], ["F", "24e", 0.2504, 0, 0]], "relaxed_in": "r²SCAN", "starting_structure": "a calculated one from the Alexandria database"}, "values": {"band_gap_eV": 0.15, "gap_type": null, "least_direct_gap_eV": null, "sizes_of_the_largest_moments_within_atomic_spheres_μB": {"F": 0.17}}, "ground_state": {"method": "r²SCAN", "program": "dft", "energy_above_hull_meV_per_atom": 85, "band_gap_eV": 0.0, "magnetic_order": "ferromagnetic"}, "notes_on_the_results": {"notes": ["By itself the majority spin has a gap of 9.21 eV, and the minority spin one of 0.15.", "The band edges were sought over the whole zone, but the least direct gap wasn't.", "HSE06's state is the lowest that the DFT code found in a search among other orbitals, spin states and valences, in the ground state's cell and magnetic order.", "It lies 13 meV per atom below the state that HSE06 reaches without a search, which has no gap.", "Its electrons have less symmetry than the structure, which wasn't relaxed in that state.", "A distortion would probably widen the gap.", "The search can miss a lower state, and doesn't try orders of the charges or orbitals that need a larger cell.", "The gap is from a k-mesh of 125 points, and changes by under 1% on one of 343.", "The remaining notes are on the crystal's structure and ground state.", "The crystal's carriers and moments are those of holes in its anions' p bands. A functional without exact exchange spreads such holes too far, and so can a hybrid on the same symmetric structure. A real crystal would probably trap them, on single anions or in bonds between two, and not be a magnetic metal."]}, "run_times": {"this_property": ["HSE06 single point (10 atoms, 5×5×5 k-mesh, spin-polarised): 34 s on 16 vCPUs (Intel Xeon).", "HSE06 search for a lower state of the electrons (10 atoms, 5×5×5 k-mesh, spin-polarised): 38 min on 16 vCPUs (Intel Xeon).", "HSE06 single point with a search for the band edges (10 atoms, 5×5×5 k-mesh, spin-polarised): 55 s on 16 vCPUs (Intel Xeon).", "HSE06 single point with a search for the band edges, on a denser k-mesh (10 atoms, 7×7×7 k-mesh, spin-polarised): 2.0 min on 16 vCPUs (Intel Xeon).", "Together these used 11 vCPU-hours."]}}